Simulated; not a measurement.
{"property": "local vibrational modes of a defect", "host": "bulk 2H-WSe₂", "formula": "WSe2", "defect": "Re on a site of W paired with an interstitial H", "symbol": "Re_W–H_i", "charge": "0", "space_group_of_the_host": "P6_3/mmc", "series": ["Local modes of an interstitial H paired with another defect, in bulk 2H-WSe₂", "Local modes of Re_W–H_i in bulk 2H-WSe₂, by charge", "Local modes of Re_W–H_i(0) across hosts"], "method": "Every value is calculated by DFT, and not measured, in the plane-wave PAW program VASP 6.6.1, and is in the meta-GGA r²SCAN unless it's under another method's name. The cell has 72 sites, on the measured lattice (Schutte et al., Journal of Solid State Chemistry, 1987, doi:10.1016/0022-4596(87)90057-0), with one mean-value k-point, a cutoff of 500 eV and the PAW files H_GW, Re_pv, Se_GW and W_sv_GW. Each run began with a rough one in PBEsol. The form and spin that it starts from were the lowest at this charge in HSE06, in a search of many sites, shapes and spins in our DFT code, on an earlier build, in which this charge is stable for some Fermi levels. That leaves out states whose carrier spreads into the host's bands. Such a search misses a lower form in about 4% of cases. r²SCAN relaxed that start, and moved the light atom (H#1) by ±0.02 Å along three axes. The other force constants began as the perfect supercell's in r²SCAN, with guessed springs for new bonds. Those that a local mode needs were then calculated, by further moves along it, until at least 95% of it lay along calculated moves. That analysis is by our own code. To compare methods, the screened hybrid HSE06 and the GGAs PBEsol and RPBE were each set to relax the defect in that cell, and to move it there along the highest of those modes, up to three (only the highest of a degenerate set), allowing for a small change in their shape. All keep that one lattice. Each method's own would change its values. There is no dispersion term, spin–orbit coupling, temperature or zero-point expansion of the lattice.", "lab_check": "For modes of H, r²SCAN passed a check against 43 measured lines, mostly stretches, in Si, Ge, III–V and II–VI compounds and oxides. Taking the anharmonic fundamental where one is given, it was 3.3% off on average and 12% at worst, and its changes between defects in one host were 15% off, with the right sign in all 61 that were over 3%. Ten of those stretches have only a harmonic value, which was 5% too high on average. With the same anharmonic shifts, HSE06 was about 4% off (mostly too high), PBEsol 6% (mostly too low) and RPBE 3%. Over both H and heavier atoms, 45 isotope shifts were 4.6% off. Most of the measured lines were read in abstracts, reviews and tables, and no mode in a gap of the host's bands was among them.", "known_error": "In 95 defects in oxides, nitrides and other crystals with wide gaps, a cell of about twice this size changed local modes by 0.5% on average and 2.6% at most, but for one that relaxed otherwise. A 2×2×2 k-mesh changed those of about 120 defects by 0.2% on average and 3% at most. Harder PAW files at 950 eV changed 115 defects' modes by 0.5% on average and 7% at most. Moving every atom changed three defects' by at most 0.2%. A mode near a band's edge can count as local in one cell and not in another, and one can be missed if it's weakly localised, above all in a gap, or if it lies mostly on a displaced neighbour. Under 1,000 cm⁻¹ HSE06's values, which come from its forces, are now and then rough. ", "definitions": "A local mode here lies outside the perfect crystal's phonon bands (over 1% above their top, or in a gap and 2.5% clear of them), and has at least 30% of its kinetic energy on the light atoms and their neighbours. The defect's other atoms may have modes of their own, which are given apart, and only where they were calculated and lie over 2% above the bands. The point group is that of the atoms within about 3 Å of the defect, to 0.05 Å. Modes that it makes degenerate are given as one, at their mean, since the cell's shape and its k-points can split them, and can lower the point group too. Wavenumbers are harmonic unless they're called anharmonic, and are for each element's commonest isotope. Whether a mode shows in infrared absorption or Raman scattering isn't calculated. A light atom's force constants and own wavenumbers are with every other atom held, along its three principal axes, and aren't lines of a spectrum. Its quartiles are those of the wavenumbers among which its kinetic energy along that axis is shared once all atoms move. Inside the host's bands these are rough, since they rest mostly on the perfect crystal's force constants, and are no sharp lines. A small v is a vacancy.", "structure_in_r²SCAN": {"shape": "One H lies between the sites, with 2 W at 1.81 Å. One Re lies 0.34 Å from a 6-fold site of W, with 6 Se at 2.44 to 2.58 Å, 1 H at 2.47 Å and 2 W at 2.96 Å. Those two atoms are 2.47 Å apart.", "point_group": "C2v", "atoms_Å": {"H#1": "0.000 0.000 0.000", "W#2": "1.609 -0.829 0.001", "W#3": "-1.613 -0.828 0.002", "Re#4": "0.005 2.470 0.001"}, "largest_force_left_eV/Å": 0.006}, "electrons_in_r²SCAN": {"net_spin_μB": 0, "least_gap_within_one_spin_at_the_k_point_eV": 0.94, "energies_of_other_net_spins_above_it_unrelaxed_eV": {"2 μB": 0.72}}, "top_of_the_host's_phonon_bands_in_r²SCAN": "313 cm⁻¹, from the force constants of a perfect cell of 120 sites. Those lack the long-range field of the longest longitudinal optical waves, which may lie higher, or in a gap. Without that field a gap among the optical bands can also close, and a mode in it then isn't listed.", "local_modes": [{"r²SCAN_wavenumber_cm⁻¹": 1415, "degeneracy": 1, "lies": "352% above the host's phonon bands", "motion": "H#1 moves to and fro between W#2 and W#3, lengthening one distance as it shortens the other: an asymmetric stretch.", "shares_of_its_kinetic_energy": {"H#1": 0.99}, "moves_for_a_longest_of_1": {"H#1": "1.00 0.01 0.00"}, "changes_of_bonds_with_those_moves": {"H#1–W#2": -0.89, "H#1–W#3": 0.9}, "direction_of_H#1's_move": "90° from the c axis", "isotopes_in_r²SCAN": [{"change": "D in place of H at H#1", "wavenumber_cm⁻¹": 1004, "shift_cm⁻¹": -411.8, "ratio_of_H's_to_D's": 1.41}], "by_method_cm⁻¹": {"r²SCAN": 1415, "HSE06": 1407, "PBEsol": 1389, "RPBE": 1379}, "methods'_range_as_%_of_their_mean": 2.6}, {"r²SCAN_wavenumber_cm⁻¹": 1300, "degeneracy": 1, "lies": "315% above the host's phonon bands", "shares_of_its_kinetic_energy": {"H#1": 0.99}, "moves_for_a_longest_of_1": {"H#1": "-0.01 1.00 0.00"}, "changes_of_bonds_with_those_moves": {"H#1–W#2": 0.47, "H#1–W#3": 0.45}, "direction_of_H#1's_move": "90° from the c axis", "isotopes_in_r²SCAN": [{"change": "D in place of H at H#1", "wavenumber_cm⁻¹": 922, "shift_cm⁻¹": -378.1, "ratio_of_H's_to_D's": 1.41}], "by_method_cm⁻¹": {"r²SCAN": 1300, "HSE06": 1325, "PBEsol": 1219, "RPBE": 1227}, "methods'_range_as_%_of_their_mean": 8.4}, {"r²SCAN_wavenumber_cm⁻¹": 871, "degeneracy": 1, "lies": "178% above the host's phonon bands", "motion": "H#1 moves across its bonds to W#2 and W#3: a bend, or wag.", "shares_of_its_kinetic_energy": {"H#1": 0.99}, "moves_for_a_longest_of_1": {"H#1": "0.00 0.00 -1.00"}, "direction_of_H#1's_move": "0° from the c axis", "isotopes_in_r²SCAN": [{"change": "D in place of H at H#1", "wavenumber_cm⁻¹": 618, "shift_cm⁻¹": -252.9, "ratio_of_H's_to_D's": 1.409}], "by_method_cm⁻¹": {"r²SCAN": 871, "HSE06": 858, "PBEsol": 814, "RPBE": 826}, "methods'_range_as_%_of_their_mean": 6.7}], "light_atoms_in_r²SCAN": [{"atom": "H#1", "neighbours_Å": {"W#2": 1.81, "W#3": 1.813}, "angle_between_them_°": 126, "principal_axes": [{"axis": "-1.00 -0.01 0.00", "force_constant_eV/Å²": 7.39, "own_wavenumber_cm⁻¹": 1412, "quartiles_cm⁻¹": [1420, 1420, 1420]}, {"axis": "-0.01 1.00 0.00", "force_constant_eV/Å²": 6.23, "own_wavenumber_cm⁻¹": 1297, "quartiles_cm⁻¹": [1300, 1300, 1300]}, {"axis": "0.00 0.00 1.00", "force_constant_eV/Å²": 2.79, "own_wavenumber_cm⁻¹": 868, "quartiles_cm⁻¹": [870, 870, 870]}], "harmonic_zero_point_energy_saved_by_D_meV": 65}], "bonds_by_method_Å": {"mean from H#1 to W#2 and W#3": {"r²SCAN": 1.811, "HSE06": 1.815, "PBEsol": 1.834, "RPBE": 1.833}}, "host_crystal": {"primitive_cell_Å": ["3.2820 0.0000 0.0000", "-1.6410 2.8423 0.0000", "0.0000 0.0000 12.9600"], "supercell_matrices": {"72 sites": [[-2, 2, 0], [-4, -2, 0], [1, 0, 1]]}}, "run_times": ["r²SCAN relaxation, force constants and local modes, in VASP, in the small cell (73 atoms): 957 s on 16 vCPUs (AMD EPYC).", "HSE06 relaxation and displacements, in VASP, in the small cell, begun again by direct minimisation as density mixing had failed (73 atoms): 39,681 s on 32 vCPUs (AMD EPYC).", "PBEsol relaxation and displacements, in VASP, in the small cell (73 atoms): 738 s on 16 vCPUs (AMD EPYC).", "RPBE relaxation and displacements, in VASP, in the small cell (73 atoms): 725 s on 16 vCPUs (AMD EPYC).", "r²SCAN single point at another spin, in VASP, in the small cell (73 atoms): 269 s on 32 vCPUs (AMD EPYC)."]}